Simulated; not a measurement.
{"formula": "V3SeCl7", "space_group": "Cm", "property": "effective masses", "method": {"name": "r²SCAN+U+rVV10 without spin–orbit coupling or phonons, as the bare bands' conductivity masses, averaged over each edge's carriers at 300 K", "program": "The DFT code and BoltzTraP2 26.3.1"}, "notes": ["The layers lie in the ab plane.", "A carrier's mass is the harmonic mean over directions.", "The distance to the next band is the least at one k-point, among the states within 0.1 eV of the edge.", "The moments are held in their order, which a real crystal may have lost at 300 K. Another order, even of nearly the same energy, can halve or double a heavy mass.", "Values are capped at 50 mₑ. A heavier mass is only rough, and the interpolation's noise can make it far too light.", "These masses can depend strongly on the U, and with the same U two codes differed by a quarter in one of our tests. Real carriers in such a crystal may hop as small polarons, which are left out.", "The remaining notes are on the crystal's structure and ground state.", "In our tests on five chlorides and bromides, the gap in r²SCAN with a U was up to 1.5 eV too narrow.", "r²SCAN+U+rVV10 can choose the wrong magnetic order, or give one to a crystal that really has none.", "With a U, an order of the d orbitals can distort a crystal far more than it really does."], "caution": "Some of these results are doubtful; see the notes after them.", "structure": {"cell": {"a": 12.26, "b": 6.966, "c": 5.841, "beta": 90.58}, "sites": [["V", "2a", 0, 0, 0], ["V", "4b", 0.2449, 0.2412, 0.9955], ["Se", "2a", 0.1635, 0, 0.737], ["Cl", "2a", 0.324, 0, 0.2339], ["Cl", "2a", 0.6675, 0, 0.7797], ["Cl", "2a", 0.8299, 0, 0.2408], ["Cl", "4b", 0.0829, 0.2408, 0.2287], ["Cl", "4b", 0.411, 0.2591, 0.7809]], "relaxed_in": "r²SCAN+U+rVV10 (U = 1 eV on V)", "starting_structure": "a calculated one, made by putting other elements into a structure from the Materials Project or the Crystallography Open Database and relaxing it with the learned potential PET-OMat"}, "values": {"electron_mass_mₑ": 11, "electron_masses_by_direction_mₑ": {"along c": 3.8, "along b": "over 50", "along a": "over 50"}, "electron_mass_within_layers_mₑ": "over 50", "electron_density_of_states_mass_mₑ": 10, "effective_density_of_conduction_states_at_300_K_per_cm3": 8.3e+20, "distance_to_the_next_conduction_band_of_its_spin_eV": 0.01, "hole_mass_mₑ": 6.0, "hole_masses_by_direction_mₑ": {"along c": 2.7, "along b": 7.5, "along a": "over 50"}, "hole_mass_within_layers_mₑ": 15, "hole_density_of_states_mass_mₑ": 5.3, "effective_density_of_valence_states_at_300_K_per_cm3": 3.1e+20, "distance_to_the_next_valence_band_of_its_spin_eV": 0.0}, "ground_state": {"method": "r²SCAN+U+rVV10", "program": "dft", "energy_above_hull_meV_per_atom": 63, "magnetic_order": "antiferromagnetic"}, "notes_on_the_results": {"notes": ["Electrons: 3.78 mₑ along c, 59 along b and 5700 along a, with a harmonic mean of 10.7. Within the layers the mass runs from 59 mₑ along b to 5000 along a, with a harmonic mean of 120. Their density-of-states mass, with all bands and valleys, is 10.3 mₑ. At the edge's own wavevector, the next band of its spin lies 0.11 eV higher. Among the states within 0.1 eV of the edge, that vertical distance falls to about 0.01 eV.", "Holes: 2.73 mₑ along c, 7.49 along b and 430 along a, with a harmonic mean of 5.98. Within the layers the mass runs from 7.49 mₑ along b to 420 along a, with a harmonic mean of 14.7, or 13.0 with the heavier counted as 50. Their density-of-states mass, with all bands and valleys, is 5.34 mₑ. At the edge's own wavevector, the next band of its spin lies 0.20 eV lower. Among the states within 0.1 eV of the edge, that vertical distance falls to zero.", "The gap of these bands, 1.08 eV, is well under HSE06's, 2.29, but HSE06 can overstate the gaps of such compounds, so either may be the nearer.", "The magnetic cell is twice as large as the crystal's primitive cell. That folds the bands, so the next band can be the same one, brought from another wavevector.", "The remaining notes are on the crystal's structure and ground state.", "The crystal's relaxation began in space group P3m1 with 11 atoms in the primitive cell, and didn't keep that symmetry."], "on_the_method": {"known_error": "We have no test on magnets or on bands as narrow as its electrons' and holes', whose masses depend strongly on the functional and the U, and whose real carriers often hop as small polarons."}}, "run_times": {"this_property": ["r²SCAN+U+rVV10 single point with band energies, 4 runs (22 atoms, 90 k-points, spin-polarised): from 29 s (bands at 38 k-points) to 2.3 min (bands at 320 k-points) on 16 vCPUs (AMD EPYC), summing to 6.1 min.", "BoltzTraP2, band interpolation and Boltzmann transport (22 atoms, 16 bands, 157 irreducible k-points): 4 s on 4 vCPUs (Intel Xeon).", "Together these used 98 vCPU-minutes."]}}